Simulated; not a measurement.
{"formula": "Sr2CdWO6", "space_group": "Fm-3m", "property": "Bader charges", "method": {"name": "r²SCAN, with Bader's analysis of the density", "program": "our DFT code", "known_error": "In our tests on over 100 crystals, our DFT code's and VASP's mean charges of an element differed by 0.01 e in the median, and by about 0.3 e at most, in perchlorates, where our DFT code's match a calculation with all the electrons."}, "notes": ["A Bader charge is not an oxidation state: in a salt it's usually smaller, and in an alloy it also counts how the atoms share the space.", "Our own script averages the atoms' charges, and gives any maximum of the density on a bond between two like atoms of a non-metal or metalloid to those atoms.", "The values leave out spin–orbit coupling.", "The remaining notes are on the crystal's structure and ground state.", "A real form can lie above another if it is made at high pressure or temperature. DFT can also misrank two forms, as r²SCAN puts rutile above anatase, and hcp Co above bcc.", "In a wide-gap oxide of Ti, V, Nb, Ta, Mo or W, the gap in r²SCAN is typically 0 to 15% below the measured edge of absorption, by our tests.", "With spin–orbit coupling a gap in r²SCAN is usually too narrow, so it needn't be nearer the real one than the gap without."], "caution": "The crystal's structure or ground state is in some doubt; see the notes after the results.", "values": {"mean_charges_e": {"Sr": 1.68, "Cd": 1.36, "W": 3.15, "O": -1.31}, "mean_basin_volumes_Å3": {"Sr": 17.6, "Cd": 12.6, "W": 8.3, "O": 13.9}}, "structure": {"cell": {"a": 8.227}, "sites": [["Sr", "8c", 0.25, 0.25, 0.25], ["Cd", "4a", 0, 0, 0], ["W", "4b", 0.5, 0.5, 0.5], ["O", "24e", 0.2682, 0, 0]], "relaxed_in": "r²SCAN", "starting_structure": "a calculated one from the Materials Project"}, "ground_state": {"method": "r²SCAN", "program": "our DFT code", "energy_above_hull_meV_per_atom": 69, "magnetic_order": "none"}, "notes_on_the_results": {"notes": ["The remaining notes are on the crystal's structure and ground state.", "The crystal lies 69 meV per atom above another structure of this formula, one from the Materials Project in space group P2_1/c."]}, "run_times": {"this_property": ["Our DFT code, r²SCAN single point with Bader charges (10 atoms, 7×7×7 k-mesh): 11 s on 4 vCPUs (AMD EPYC)."]}}